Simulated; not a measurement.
{"formula": "Pt5Se4", "space_group": "P2_1/c", "property": "dilute substitutional solute", "of": {"solute": "Si"}, "method": {"name": "r²SCAN supercell, relaxed in a fixed cell and corrected for its strain", "program": "dft", "known_error": "In pure non-magnetic metals, plain r²SCAN missed 22 measured heats of solution by 0.13 eV on average and up to 0.5, 32 changes of volume by 0.6 Å³ and up to 3.8, with transition metals' the worst, and 18 bindings with a vacancy by 0.07 eV and up to 0.2, and all three heats at saturation were 0.3 to 0.7 eV too high; no compound was checked."}, "notes": ["One atom of Si took the place of one of Se or Pt in a supercell of 72 atoms that repeats every 11.4 Å, and the atoms were relaxed in the fixed cell. Each of five unlike sites was calculated.", "An element's sites are numbered in the order in which the structure lists them.", "The values leave out spin–orbit coupling."], "values": {"replaces": "Se", "site": ["Se", "4e", 0.4861, 0.5399, 0.3559], "heat_of_solution_from_its_element_eV": -0.86, "chemical_potential_of_the_replaced_atom_for_that_heat_from_its_element_eV": -0.84, "heat_of_solution_at_saturation_eV": 1.29, "change_of_volume_Å3_per_solute_atom": -2.9}, "structure": {"cell": {"a": 6.622, "b": 4.648, "c": 11.21, "beta": 101.6}, "sites": [["Pt", "2a", 0, 0, 0], ["Pt", "4e", 0.2232, 0.1616, 0.673], ["Pt", "4e", 0.3315, 0.6684, 0.0023], ["Se", "4e", 0.0887, 0.135, 0.3622], ["Se", "4e", 0.4861, 0.5399, 0.3559]], "relaxed_in": "r²SCAN", "starting_structure": "a measured one from the Crystallography Open Database"}, "ground_state": {"method": "r²SCAN", "program": "dft", "energy_above_hull_meV_per_atom": 0, "magnetic_order": "none"}, "notes_on_the_results": {"notes": ["Its heat of solution on Se2 is −0.86 eV, counted from Si (space group Fd-3m), so dissolving it gives off heat. That is for the growth of the host that favours the solute most, with a chemical potential, counted from the element at 0 K, of −0.84 eV for Se, in equilibrium with elemental Pt. The heat would be −0.59 eV on Se1, −0.21 eV on Pt1, −0.18 eV on Pt3 and 0.32 eV on Pt2, in the growth that favours each. So those differences needn't be site preferences. The Si prefers the site of Se2 to that of Pt1 by 0.86 eV where the host is grown poorest in Se, and the site of Se2 to that of Pt1 by 0.39 eV where it is poorest in Pt. At saturation the heat on Se2 is 1.29 eV, with chemical potentials, counted from the elements at 0 K, of −1.89 eV for Si and −0.58 eV for Se, in equilibrium with solid PtSe₂ from the Materials Project and solid Pt₅Si₂ from our own calculations. That heat depends on how stable solid Pt₅Si₂ really is, for which only a predicted structure was used. The higher the heat at saturation, the less dissolves.", "With the Si on Se2, relaxing moves the nearest atoms: 4 Pt by 0.11 Å inwards on average. The Si ends 0.04 Å off the site, and as nearest neighbours has 4 Pt at 2.35 to 2.47 Å. By the cell's stress and the host's bulk modulus, each atom of Si would shrink the crystal by 2.9 Å³, or 16% of a mean atom's volume. This state has no moments, and no run started with one on the solute.", "On Se1 the Si would change the volume by −2.9 Å³, and has 4 Pt at 2.32 to 2.50 Å. On Pt1 it would change the volume by −0.7 Å³, and has 2 Se at 2.55 Å and 4 Pt at 2.57 Å. On Pt3 it would change the volume by −1.1 Å³, and has 3 Pt at 2.45 to 2.60 Å and 3 Se at 2.53 to 2.61 Å. On Pt2 it would change the volume by +1.9 Å³, and has 2 Pt at 2.37 to 2.43 Å and 4 Se at 2.47 to 2.95 Å.", "No site between the atoms was calculated. Each cell was relaxed again after the Si had been pushed 0.3 Å off its place, so that no symmetry could hold it. That gained no more than 0.02 eV. A lower form may still have been missed. Zero-point motion and the entropy of vibrations are left out."]}, "run_times": {"this_property": ["Choice of a supercell: 3 s on 16 vCPUs (AMD EPYC).", "r²SCAN single point (18 atoms, 500 k-points): 55 s on 16 vCPUs (AMD EPYC).", "r²SCAN single point, 12 runs: from 35 s (18 atoms, 500 k-points) to 7.7 min (72 atoms, 5×5×5 k-mesh) on 16 vCPUs (AMD EPYC), summing to 46 min.", "r²SCAN relaxation in a fixed cell, 15 runs (72 atoms, 16 k-points): from 70 s (5 steps) to 3.3 min (6 steps) on 16 vCPUs (AMD EPYC), summing to 33 min.", "Together these used 21 vCPU-hours.", "Its runs, timed or not, include those on the perfect crystal, but not any shared ones behind its elements' energies and its competing phases."]}}